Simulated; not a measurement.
{"formula": "Rb3(B12H12)I", "space_group": "R-3m", "property": "electric field gradients and quadrupole couplings", "method": {"name": "r²SCAN", "program": "dft", "known_error": "In our tests on 74 crystals, 83 quadrupole couplings of various elements lay typically 10% from the measured ones, and within 25% four times in five, though small ones can be far off."}, "notes": ["The gradients are for atoms at rest. Vzz is the tensor's principal value of largest size. A coupling is the size of eQVzz/h, for the isotope's tabulated quadrupole moment Q (Stone, IAEA, INDC(NDS)-0833, 2021). A site's number counts its element's sites in the structure's order.", "Spin–orbit coupling is left out, which can move the gradients at and beside I. In our tests it moved some heavy elements' by next to nothing, and Bi's in Bi₂Se₃ by over half.", "Our tests had no ²H.", "The remaining notes are on the crystal's structure and ground state.", "The gap in r²SCAN is typically 20 to 30% too narrow, by our tests.", "With spin–orbit coupling a gap in r²SCAN is usually too narrow, so it needn't be nearer the real one than the gap without."], "values": {"sites": {"Rb": {"Vzz_1e21_V_per_m2": -3.56, "asymmetry": 0.3, "isotope": "87Rb", "quadrupole_coupling_size_MHz": 11.5, "highest_NQR_line_MHz": 5.83}, "B1": {"Vzz_1e21_V_per_m2": -0.76, "asymmetry": 0.02, "isotope": "11B", "quadrupole_coupling_size_MHz": 0.741, "highest_NQR_line_MHz": 0.371}, "B2": {"Vzz_1e21_V_per_m2": -0.67, "asymmetry": 0.02, "isotope": "11B", "quadrupole_coupling_size_MHz": 0.656, "highest_NQR_line_MHz": 0.328}, "H1": {"Vzz_1e21_V_per_m2": 1.97, "asymmetry": 0.05, "isotope": "2H", "quadrupole_coupling_size_MHz": 0.136, "highest_NQR_line_MHz": 0.104}, "H2": {"Vzz_1e21_V_per_m2": 1.95, "asymmetry": 0.02, "isotope": "2H", "quadrupole_coupling_size_MHz": 0.135, "highest_NQR_line_MHz": 0.102}, "I": {"Vzz_1e21_V_per_m2": -2.84, "asymmetry": 0.0, "Vzz_axis": "along c", "isotope": "127I", "quadrupole_coupling_size_MHz": 47.3, "highest_NQR_line_MHz": 14.2}}}, "structure": {"cell": {"a": 10.406, "c": 11.498}, "sites": [["Rb", "9d", 0.5, 0, 0.5], ["B", "18h", 0.0568, 0.9432, 0.3832], ["B", "18h", 0.0921, 0.9079, 0.5277], ["H", "18h", 0.0972, 0.9028, 0.3006], ["H", "18h", 0.1574, 0.8426, 0.5483], ["I", "3a", 0, 0, 0]], "relaxed_in": "r²SCAN", "starting_structure": "a calculated one from the Materials Project"}, "ground_state": {"method": "r²SCAN", "program": "dft", "energy_above_hull_meV_per_atom": 2, "magnetic_order": "none"}, "notes_on_the_results": {"notes": ["By Löwdin's projections, I's p orbital along the axis of Vzz holds 1.92 electrons, and the two across it 1.91 each on average. These counts move charge from anions to cations, so they compare only between sites with like neighbours, and to about 0.03 electron. So small an imbalance says little about the gradient."]}, "run_times": {"this_property": ["r²SCAN single point with electric field gradients (28 atoms, 112 k-points): 7 s on 4 vCPUs (AMD EPYC).", "r²SCAN single point (28 atoms, 112 k-points): 22 s on 4 vCPUs (AMD EPYC).", "Together these used 1.9 vCPU-minutes."]}}